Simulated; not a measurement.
{"formula": "CsUP3O11", "space_group": "P2_1/c", "property": "Bader charges", "method": {"name": "r²SCAN, with Bader's analysis of the density", "program": "our DFT code", "known_error": "In our tests on over 100 crystals, our DFT code's and VASP's mean charges of an element differed by 0.01 e in the median, and by about 0.3 e at most, in perchlorates, where our DFT code's match a calculation with all the electrons."}, "notes": ["Sites are numbered by element in the order of the structure's list, and are given only where an element's atoms differ by 0.05 e or more.", "A Bader charge is not an oxidation state: in a salt it's usually smaller, and in an alloy it also counts how the atoms share the space.", "Our own script averages the atoms' charges, and gives any maximum of the density on a bond between two like atoms of a non-metal or metalloid to those atoms.", "The values leave out spin–orbit coupling.", "The remaining notes are on the crystal's structure and ground state.", "Where empty 5f levels set the gap, that in r²SCAN can be far narrower than a hybrid functional's, and we haven't tested it against measurement.", "With spin–orbit coupling a gap in r²SCAN is usually too narrow, so it needn't be nearer the real one than the gap without."], "caution": "The crystal's structure or ground state is in some doubt; see the notes after the results.", "structure": {"cell": {"a": 7.078, "b": 10.96, "c": 13.5, "beta": 106.06}, "sites": [["Cs", "4e", 0.1617, 0.0073, 0.3892], ["U", "4e", 0.3392, 0.7293, 0.6748], ["P", "4e", 0.1778, 0.6282, 0.3925], ["P", "4e", 0.2136, 0.1386, 0.9037], ["P", "4e", 0.2163, 0.1989, 0.1138], ["O", "4e", 0.0071, 0.1796, 0.8568], ["O", "4e", 0.0557, 0.1146, 0.1469], ["O", "4e", 0.134, 0.1815, 0.5737], ["O", "4e", 0.2404, 0.719, 0.3259], ["O", "4e", 0.2434, 0.0039, 0.8641], ["O", "4e", 0.2411, 0.6474, 0.5059], ["O", "4e", 0.2566, 0.115, 0.0238], ["O", "4e", 0.2783, 0.6232, 0.1191], ["O", "4e", 0.3715, 0.2179, 0.8851], ["O", "4e", 0.3955, 0.1879, 0.2024], ["O", "4e", 0.3944, 0.5832, 0.7308]], "relaxed_in": "r²SCAN", "starting_structure": "a measured one from the Crystallography Open Database"}, "values": {"mean_charges_e": {"Cs": 0.93, "U": 3.18, "P": 3.88, "O": -1.43}, "charges_of_unlike_sites_e": {"O1": -1.53, "O2": -1.6, "O3": -1.55, "O4": -1.52, "O5": -1.6, "O6": -1.51, "O7": -1.6, "O8": -0.94, "O9": -1.52, "O10": -1.49, "O11": -0.89}, "mean_basin_volumes_Å3": {"Cs": 37.1, "U": 14.4, "P": 2.9, "O": 16.8}}, "ground_state": {"method": "r²SCAN", "program": "our DFT code", "energy_above_hull_meV_per_atom": 0, "magnetic_order": "none"}, "notes_on_the_results": {"notes": ["The basins leave out 3% of the cell, where the density is under 0.001 electrons per bohr³.", "The remaining notes are on the crystal's structure and ground state.", "The ground state's band edges weren't searched for again with spin–orbit coupling, so its gap with that may be too wide."]}, "run_times": {"this_property": ["Our DFT code, r²SCAN single point with Bader charges (64 atoms, 54 k-points): 2.9 min on 16 vCPUs (Intel Xeon)."]}}